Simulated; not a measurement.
{"formula": "Li3NiIn2O6", "space_group": "C2/m", "property": "magnetic ground state among collinear orders", "method": {"name": "r²SCAN+U (U = 2.4 eV on Ni)", "program": "dft", "known_error": "On oxides and halides with a U in our tests, it told rightly whether a magnet has a net moment or is an antiferromagnet in 158 of 184, missed measured ordered moments by 0.3 μB on average, and gave an order to 10 of 11 that really have none. Its competing phases and elements may have used any of our builds. Put on one zero, their energies agreed within 0.13 meV per atom in nine of ten, but about one magnetic run in fifty ended in another state."}, "notes": ["The moments are spins alone, and a site's is that within a sphere whose radius is about 0.4 of its atom's shortest bond.", "A label such as O1 counts that element's sites, in the structure's order.", "In our tests on oxides, the gap in r²SCAN with a U missed measured ones by 0.5 eV on average, and was about as often too wide as too narrow."], "caution": "Some of these results are doubtful; see the notes after them.", "values": {"magnetic_order": "antiferromagnetic", "kind_of_order_is_decided_in_this_method": true, "net_moment_μB_per_formula_unit": 0.0, "site_moments_μB": {"Ni": [1.0, -1.0], "O1": [0.07, -0.07], "O2": [0.03, -0.03]}, "list_of_orders": [{"order": "the ground state's order (spins opposed in all of the Ni–Ni pairs at 5.14 Å, none at 5.28 Å and all at 5.37 Å)", "energy_meV_per_magnetic_atom": -1.2}, {"order": "spins opposed in none of the Ni–Ni pairs at 5.14 Å, all at 5.28 Å and half at 5.37 Å", "energy_meV_per_magnetic_atom": -1.1}, {"order": "spins opposed in all of the Ni–Ni pairs at 5.14 Å, none at 5.28 Å and none at 5.37 Å", "energy_meV_per_magnetic_atom": -0.4}, {"order": "spins opposed in all of the Ni–Ni pairs at 5.14 Å, all at 5.28 Å and half at 5.37 Å", "energy_meV_per_magnetic_atom": -0.2}, {"order": "parallel spins", "energy_meV_per_magnetic_atom": 0}]}, "structure": {"cell": {"a": 5.284, "b": 9.357, "c": 5.135, "beta": 108.2}, "sites": [["Li", "2a", 0, 0, 0], ["Li", "4g", 0, 0.3542, 0], ["Ni", "2d", 0, 0.5, 0.5], ["In", "4h", 0, 0.1703, 0.5], ["O", "4i", 0.272, 0, 0.7217], ["O", "8j", 0.234, 0.3441, 0.7407]], "relaxed_in": "r²SCAN+U (U = 2.4 eV on Ni)", "starting_structure": "a calculated one from the Alexandria database"}, "ground_state": {"method": "r²SCAN+U", "program": "dft", "energy_above_hull_meV_per_atom": 47}, "notes_on_the_results": {"notes": ["By their coarse meshes of k-points, the list's energies can be several meV off.", "Started from a learned potential's guess instead, DFT relaxes the crystal into another form, with space group C2/m and 10.19 Å³ per atom, which is 9 meV per atom lower, and which the energy above the hull doesn't count. That form is antiferromagnetic, with moments of up to 1.02 μB within atomic spheres.", "Spins are opposed in all of the Ni–Ni pairs at 5.14 Å and in none at 5.28 Å.", "This is the lowest state found from seven collinear starts. The list's distances and energies, per Ni, are from rougher runs with fewer k-points, on the structure relaxed from parallel spins. With the full k-points, and relaxed only where that promised a gain, this state lies 1.1 meV per Ni below parallel spins. Relaxing this order promised next to no gain, so its structure is the one to which the parallel start relaxed. The list leaves out further states, from +1.7 up.", "The electrons with a U may settle in several states, and this is the lowest that a search found in this cell."]}}